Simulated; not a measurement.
{"formula": "Bi2WO6", "space_group": "Pca2_1", "property": "vacancy", "of": {"defect": "O vacancy", "site": ["O", "4a", 0.2352, 0.5005, 0.7766], "charge": 0}, "method": {"name": "r²SCAN supercell, relaxed in a fixed cell", "program": "dft", "known_error": "In 25 pure metals the vacancy's energy was 0.3 eV from the measured one on average and up to 1.1 eV off, and O's in twelve oxides 0.8 eV and up to 1.9; no alloy or metallic compound was checked, and of magnetic compounds only two oxides, whose O vacancies were 0.3 and 0.9 eV too high."}, "notes": ["It is in a supercell of 144 atoms that repeats every 11.0 Å.", "In the compound the chemical potential of O is at most its element's, and wherever it is lower, the vacancy costs less by as much.", "Only the neutral defect was calculated, though in a crystal with a gap a charged one may cost less.", "An element's sites are numbered in the order in which the structure lists them.", "The values leave out spin–orbit coupling."], "structure": {"cell": {"a": 5.48, "b": 16.569, "c": 5.5}, "sites": [["Bi", "4a", 0.0228, 0.0768, 0], ["Bi", "4a", 0.0242, 0.5768, 0.4917], ["W", "4a", -0.0042, 0.7503, 0.0297], ["O", "4a", 0.0701, 0.1422, 0.6092], ["O", "4a", 0.0755, 0.643, 0.0977], ["O", "4a", 0.2149, 0.7694, 0.7952], ["O", "4a", 0.2283, 0.2688, 0.8498], ["O", "4a", 0.2356, 1.0003, 0.2863], ["O", "4a", 0.2352, 0.5005, 0.7766]], "relaxed_in": "r²SCAN", "starting_structure": "a measured one from the Crystallography Open Database"}, "values": {"formation_energy_with_its_atom_put_in_its_element_eV": 3.85, "the_same_with_no_atom_moved_eV": 4.18, "element_as": "O₂ molecules", "change_of_net_moment_muB": 0.0}, "ground_state": {"method": "r²SCAN", "program": "dft", "energy_above_hull_meV_per_atom": 0, "magnetic_order": "none"}, "notes_on_the_results": {"notes": ["Of the sites that DFT relaxed, the cheapest is O6.", "Relaxing moves the nearest atoms: 4 Bi by between 0.25 Å inwards and 0.14 Å outwards. The only distance that shortens by 0.4 Å or more, to under 3.6 Å, is Bi–Bi, from 3.74 to 3.30 Å.", "The crystal's gap in r²SCAN is 2.57 eV, and the vacancy leaves 2.0 electrons in it, about 1.4 eV above the valence band.", "A learned potential (PET-OMat) gave DFT its first guesses, and found no other low minimum by pushing the atoms around this vacancy. DFT also started from the undistorted crystal, and that gave the form that counts. Also relaxed: O5 from the undistorted crystal, at the same energy (its largest move is Bi's 0.25 Å, its shortest new contact is Bi–Bi at 3.29 Å and its highest filled level lies about 1.3 eV above the valence band); O6 from its first guess, 0.32 eV higher (its largest move is Bi's 0.51 Å, its shortest new contact is Bi–O at 2.89 Å and its highest filled level lies about 2.4 eV above the valence band); O5 from its first guess, 0.32 eV higher (its largest move is Bi's 0.46 Å, its shortest new contact is Bi–O at 2.90 Å and its highest filled level lies about 2.3 eV above the valence band); O4, 0.40 eV higher; O1 from its first guess, 0.40 eV higher; O2 from its first guess, 0.40 eV higher; O3, 0.40 eV higher; O1 from the undistorted crystal, 0.89 eV higher; O2 from the undistorted crystal, 0.94 eV higher.", "The remaining notes are on the crystal's structure and ground state.", "Without spin–orbit coupling, a wide gap in r²SCAN of an oxide of Bi is typically within about 10% of the measured edge of absorption."]}, "run_times": {"this_property": ["Choice of a supercell: 2 s on 16 vCPUs (AMD EPYC).", "The learned potential PET-OMat, relaxations of a supercell with a vacancy (143 atoms, 6 defect positions): 12 min on 16 vCPUs (AMD EPYC).", "r²SCAN relaxation in a fixed cell, 19 runs (4 k-points): from 1.8 min (144 atoms, 6 steps) to 5.8 min (143 atoms, spin-polarised, 7 steps) on 16 vCPUs, summing to 60 min.", "r²SCAN single point, 37 runs: from 24 s (36 atoms, 48 k-points) to 2.6 min (143 atoms, 12 k-points) on 16 vCPUs (AMD EPYC), summing to 67 min.", "r²SCAN single point (36 atoms, 16 k-points): 53 s on 4 vCPUs (AMD EPYC).", "Together these used 37 vCPU-hours.", "Its runs, timed or not, include those on the perfect crystal, but not any shared ones behind its element's energy."]}}